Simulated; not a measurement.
{"property": "binding energies and charge levels of a defect pair", "host": "α-quartz SiO₂", "formula": "SiO2", "space_group": "P3_221", "defect": "B on a site of Si next to an interstitial F", "symbol": "B_Si–F_i", "method": "The defects' values and the gaps are calculated by DFT, and not measured. The main ones are the hybrid HSE06's, with PBE0's and r²SCAN's beside them where those were obtained. The program is the DFT code, a plane-wave PAW code, at 420 eV, with one mean-value k-point in each supercell. In every functional the cell is held at r²SCAN's lattice, and the host's sites and the distances between them are r²SCAN's. At each charge r²SCAN relaxed many starts in the small cell (sites, bonds made or broken, spins and random moves), and the best of those in the main cell. HSE06 then relaxed the best few at the charges that might be stable, with further starts where a carrier might settle on one atom. PBE0, whose gap is wider, relaxed HSE06's lowest states again. Charged cells have Kumagai and Oba's correction (Phys. Rev. B 89, 195205), by our own code, with the static permittivity. Band edges are the perfect crystal's in the same functional, a hybrid's from a coarse mesh plus r²SCAN's change to a fine one, and they aren't shifted to the measured gap. As a check of the size, r²SCAN's lowest structures were relaxed again in the large cell. There is no spin–orbit coupling, dispersion term or vibrational energy. Each run's spin is collinear and fixed. Open shells with no net spin were tried only on dangling bonds in a covalent crystal, or where some moments had turned over by themselves. Holes on separate anions were mostly tried only with parallel spins, so their net spin is undecided.", "known_error": "Against 60 measured levels of pairs, most of them in Si and none a deep one in an oxide, this method's HSE06 missed by 0.09 eV on average and by at most 0.42, so close levels or spins may be in the wrong order, and 14 of the 60 came out metastable or at or beyond a band's edge. Against 18 measured binding energies HSE06 missed by 0.21 eV on average and by at most 0.74, nearly always binding too strongly. Other functionals' values weren't checked against measurements. Levels in wide-gap oxides and nitrides are probably less sure, since they move with the share of exact exchange. The large cell moved about 95% of r²SCAN's levels and bindings by 0.09 eV or less, though it tends to move a layered host's further. Searching 61 defects again, with three times the random moves, found a lower state in HSE06 for 5 of them, by 0.2 to 0.5 eV, and at 7 of 183 stable charges.", "definitions": "The two parts are nearest neighbours of their kinds of site, and an interstitial lies beside its partner or on an atom beside it. A binding energy is the separate parts' energy less the pair's, so it's positive where they attract. At a fixed charge the parts share it in the cheapest way that their counted states allow, which may leave a hole (h⁺) or an electron (e⁻) to the crystal. At a given Fermi level each has its own stable charge, and electrons come and go at that level. A neutral defect is the lowest of its neutral state and its charged ones with their carriers given to the crystal, at the band's edge or self-trapped. Each charge has the lowest sites, shape and spin that were found for it, so a level may join states on unlike sites. Levels are thermodynamic. Stable charges, structures and unlabelled values are HSE06's. A level at or just beyond an edge is of a localised state, and may lie inside the real gap, above all where HSE06's is too narrow. Another functional's values are for the same charges, from its own valence band, and may lie outside its own gap. They're left out where no such state was obtained in it, or its lowest isn't counted. A state isn't counted if a carrier has over 30% of its weight spread on the far half of the atoms, so shallow, hydrogen-like levels are missing, and such a donor or acceptor shows as charged across the gap. Nor is one in which the host breaks down at an extreme charge, by joining its anions with more holes than the parts bring or by further atoms leaving their sites, though most that have a milder charge's shape do count, as do most pairs with v_O at +2. Such states weren't searched in full. A state's energy is its cell's less the perfect cell's, with its electrons exchanged at the valence band's top and no reservoir for its atoms. Its nearest atoms are in Å from its middle. An atom's moment is the spin in its share of the cell, which can be a neighbour's dangling bond's. A small v is a vacancy.", "notes_with_values_in_HSE06_unless_they_name_another_method": ["Some of these results are doubtful; see the notes after them."], "band_gap_eV": {"HSE06": 7.78, "PBE0": 8.55, "r2SCAN": 6.6}, "binding_energies": {"at_fixed_charge": [{"reaction": "B_Si(0) + F_i(0) → B_Si–F_i(0)", "binding_eV": {"HSE06": 2.62, "PBE0": 2.61, "r2SCAN": 2.27, "r2SCAN_in_the_large_cell": 2.29}}, {"reaction": "B_Si(-1) + F_i(0) → B_Si–F_i(-1)", "binding_eV": {"HSE06": 0.64, "PBE0": 0.64, "r2SCAN": 0.61, "r2SCAN_in_the_large_cell": 0.64}}, {"reaction": "B_Si(-1) + F_i(-1) → B_Si–F_i(-2)", "binding_eV": {"HSE06": -1.48, "PBE0": -1.48, "r2SCAN": -1.52, "r2SCAN_in_the_large_cell": -1.48}}], "by_fermi_level_in_HSE06": [{"fermi_level": "the valence band's top", "reaction": "B_Si(+1) + F_i(+1) + 2 e⁻ → B_Si–F_i(0)", "binding_eV": {"HSE06": 1.47}}, {"fermi_level": "mid-gap", "reaction": "B_Si(-1) + F_i(-1) → B_Si–F_i(-1) + e⁻", "binding_eV": {"HSE06": -1.2}}, {"fermi_level": "the conduction band's bottom", "reaction": "B_Si(-1) + F_i(-1) → B_Si–F_i(-2)", "binding_eV": {"HSE06": -1.48}}], "between_neutral_defects_in_HSE06": {"binding_eV": {"HSE06": 2.62}, "with_their_carriers_in_the_crystal": []}}, "stable_charges_in_HSE06": [0, -1, -2], "charge_transition_levels": [{"transition": "(0/-1)", "above_valence_band_eV": {"HSE06": 3.87, "PBE0": 4.27, "r2SCAN": 2.84, "r2SCAN_in_the_large_cell": 2.83}, "below_conduction_band_in_HSE06_eV": 3.91}, {"transition": "(-1/-2)", "above_valence_band_eV": {"HSE06": 4.17, "PBE0": 4.56, "r2SCAN": 3.43, "r2SCAN_in_the_large_cell": 3.41}, "below_conduction_band_in_HSE06_eV": 3.62}], "parts_alone": {"B_Si": {"stable_charges_in_HSE06": [1, 0, -1], "charge_transition_levels": [{"transition": "(+1/0)", "above_valence_band_eV": {"HSE06": 0.26, "PBE0": 0.63, "r2SCAN": -0.12, "r2SCAN_in_the_large_cell": -0.11}, "below_conduction_band_in_HSE06_eV": 7.52}, {"transition": "(0/-1)", "above_valence_band_eV": {"HSE06": 1.89, "PBE0": 2.29, "r2SCAN": 1.17, "r2SCAN_in_the_large_cell": 1.18}, "below_conduction_band_in_HSE06_eV": 5.89}]}, "F_i": {"stable_charges_in_HSE06": [1, 0, -1], "charge_transition_levels": [{"transition": "(+1/0)", "above_valence_band_eV": {"HSE06": 0.88, "PBE0": 1.27, "r2SCAN": -0.11, "r2SCAN_in_the_large_cell": -0.09}, "below_conduction_band_in_HSE06_eV": 6.9}, {"transition": "(0/-1)", "above_valence_band_eV": {"HSE06": 2.05, "PBE0": 2.44, "r2SCAN": 1.3, "r2SCAN_in_the_large_cell": 1.3}, "below_conduction_band_in_HSE06_eV": 5.74}]}}, "states": [{"method": "HSE06", "charge": 1, "stable_for_fermi_levels_eV": null, "net_spin_μB": 1, "structure": "One B lies 0.66 Å from a 4-fold site of Si, with 3 O at 1.33 to 1.39 Å. One F lies between the sites, with 1 O at 1.41 Å. Those two atoms are 2.90 Å apart. Its largest moments, in μB, are 0.43 on O and 0.32 on O.", "energy_eV": {"HSE06": -321.077}, "of_which_Kumagai_Oba_correction_eV": 0.337}, {"method": "HSE06", "charge": 0, "stable_for_fermi_levels_eV": [0.0, 3.87], "net_spin_μB": 0, "structure": "One O lies between the sites, with 1 O at 1.45 Å and 1 Si at 1.63 Å. One B lies 0.69 Å from a 4-fold site of Si, with 3 O at 1.36 Å. One F lies between the sites, with 1 Si at 1.57 Å. A 2-fold site of O is empty, 1.56 Å from the O, 2.31 Å from the B and 1.04 Å from the F. Of the host's other atoms, these have drawn apart: Si–O from 1.62 to 2.44 Å.", "energy_eV": {"HSE06": -321.801}, "of_which_Kumagai_Oba_correction_eV": 0, "nearest_atoms": ["O -0.18 -0.92 1.47", "B -1.13 0.84 -1.41", "F 1.10 0.14 -0.29", "O -1.63 1.57 -0.36", "O -0.17 1.31 -2.25", "O -1.65 -0.40 -1.62", "O -0.39 -2.17 2.18", "Si 1.13 -1.19 0.54"], "next_state_found": {"method": "HSE06", "higher_by_eV": {"HSE06": 1.52}, "net_spin_μB": 2, "structure": "One O lies between the sites, with 7 O at 2.26 to 2.89 Å, 1 F at 2.36 Å and 4 Si at 2.60 to 2.75 Å. One B lies 0.71 Å from a 4-fold site of Si, with 3 O at 1.36 to 1.37 Å. One F lies 0.75 Å from a 2-fold site of O, with 1 Si at 1.58 Å. Its largest moments, in μB, are 1.73 on O."}}, {"method": "HSE06", "charge": -1, "stable_for_fermi_levels_eV": [3.87, 4.17], "net_spin_μB": 1, "structure": "One O lies between the sites, with 2 Si at 1.66 to 1.84 Å and 1 O at 2.00 Å. One B lies 0.62 Å from a 4-fold site of Si, with 3 O at 1.36 to 1.37 Å. One F lies 0.91 Å from a 2-fold site of O, with 1 Si at 1.63 Å. Its largest moments, in μB, are 0.51 on O and 0.50 on O.", "energy_eV": {"HSE06": -317.93}, "of_which_Kumagai_Oba_correction_eV": 0.372, "nearest_atoms": ["O -0.34 -0.58 1.55", "B -0.85 0.76 -1.36", "F 1.18 -0.19 -0.20", "O -1.36 1.54 -0.37", "O -1.42 -0.46 -1.57", "O 0.13 1.20 -2.21", "Si 0.94 -1.39 0.88", "Si -1.34 -1.70 2.62", "O 0.11 -2.43 2.16"], "next_state_found": {"method": "HSE06", "higher_by_eV": {"HSE06": 0.03}, "net_spin_μB": 1, "structure": "One B lies 0.73 Å from a 4-fold site of Si, with 3 O at 1.36 to 1.37 Å. One F lies between the sites, with 1 Si at 1.66 Å. Those two atoms are 2.81 Å apart. Its largest moments, in μB, are 0.84 on O."}}, {"method": "HSE06", "charge": -2, "stable_for_fermi_levels_eV": [4.17, 7.78], "net_spin_μB": 0, "structure": "One O lies between the sites, with 2 Si at 1.61 to 1.77 Å. One B lies 0.33 Å from a 4-fold site of Si, with 1 F at 1.42 Å and 3 O at 1.45 to 1.46 Å. One F lies 0.86 Å from a 2-fold site of O, with 1 B at 1.42 Å, 6 O at 2.26 to 2.78 Å and 1 Si at 2.39 Å. Of the host's other atoms, these have drawn together: Si–Si from 3.06 to 2.49 Å.", "energy_eV": {"HSE06": -313.764}, "of_which_Kumagai_Oba_correction_eV": 1.376, "nearest_atoms": ["O -0.81 -1.66 0.22", "B 0.79 1.18 0.37", "F 0.02 0.48 -0.59", "O 1.90 1.71 -0.39", "O 1.31 0.37 1.46", "O -0.09 2.22 0.90", "Si -0.55 -1.71 -1.36", "Si -1.73 -3.17 0.26", "O -1.23 -3.22 -1.39"], "next_state_found": {"method": "HSE06", "higher_by_eV": {"HSE06": 0.16}, "net_spin_μB": 0, "structure": "One O lies between the sites, with 2 Si at 1.60 to 1.77 Å. One B lies 0.33 Å from a 4-fold site of Si, with 1 F at 1.41 Å and 3 O at 1.45 to 1.46 Å. One F lies 0.90 Å from a 2-fold site of O, with 1 B at 1.41 Å, 5 O at 2.27 to 2.82 Å and 1 Si at 2.60 Å. Of the host's other atoms, these have drawn together: Si–Si from 3.06 to 2.46 Å."}}], "search": {"charges_tried": [-4, -3, -2, -1, 0, 1, 2], "r2SCAN_relaxations_in_the_small_cell": 479, "r2SCAN_relaxations_in_the_main_cell": 50, "HSE06_relaxations": 26}, "host_crystal": {"lattice": "relaxed in r²SCAN", "primitive_cell_Å": ["4.9208 0.0000 0.0000", "-2.4604 4.2615 0.0000", "0.0000 0.0000 5.4165"], "atoms_Å": ["Si 2.3079 0.0000 3.6110", "Si -1.1539 1.9987 1.8055", "Si 1.3064 2.2628 0.0000", "O -1.0889 3.1153 2.9720", "O 0.3069 1.7608 1.1665", "O 0.7820 3.6469 4.7775", "O 3.2424 0.6146 2.4444", "O 1.3715 1.1462 4.2499", "O 2.7673 2.5007 0.6389"], "static_permittivity_in_r2SCAN_xx_yy_zz": [4.4, 4.4, 4.6], "supercells": {"small": {"atoms": 72, "nearest_image_Å": 10.1}, "main": {"atoms": 144, "nearest_image_Å": 13, "matrix": [[-2, 1, 0], [-2, -3, 0], [2, 1, 2]], "k_point": [0.23, -0.23, -0.25]}, "large": {"atoms": 288, "nearest_image_Å": 16.9}}}, "notes_on_the_results": {"notes_with_values_in_HSE06_unless_they_name_another_method": ["B_Si–F_i(0) is metastable: in r²SCAN the same atoms are 0.35 eV lower as another defect, which isn't counted and wasn't itself searched. There: One B lies 0.75 Å from a 4-fold site of Si, with 3 O at 1.34 to 1.38 Å. One F lies on a 2-fold site of O, with 1 Si at 1.58 Å. One O lies between the sites, with 1 B at 1.38 Å and 1 O at 1.45 Å.", "B_Si–F_i(-2) was, in r²SCAN, 0.71 eV lower with its parts further apart, which isn't counted.", "In r²SCAN, at some Fermi levels, the atoms of B_Si–F_i are lower as another defect of charge +1, which isn't counted. There: One B lies 0.76 Å from a 4-fold site of Si, with 3 O at 1.33 to 1.49 Å. One F lies on a 2-fold site of O, with 1 Si at 1.60 Å. One O lies 0.72 Å from a 2-fold site of O, with 1 O at 1.32 Å and 1 B at 1.49 Å. Its largest moments, in μB, are 0.48 on O and 0.41 on O.", "No state of B_Si–F_i(-3) was found, as each relaxation that ended had changed it into other defects or distorted the whole cell.", "B_Si–F_i(+1) has a state in which atoms of the host have joined or left their sites to take the further holes, which isn't counted. It would lie under the less positive charges for a Fermi level below 1.15 eV.", "B_Si(+2) has a state in which atoms of the host have joined or left their sites to take the further holes, which isn't counted. It would lie under the less positive charges for a Fermi level below 0.50 eV.", "F_i(+1) is metastable: in r²SCAN the same atoms are 0.52 eV lower as another defect, which isn't counted and wasn't itself searched. There: One O lies between the sites, with 1 O at 1.52 Å and 1 Si at 1.65 Å. One F lies 0.48 Å from a 2-fold site of O, with 2 Si at 1.69 to 1.83 Å. Those two atoms are 2.38 Å apart.", "F_i(+1) is metastable: in HSE06 the same atoms are 0.21 eV lower as another defect, which isn't counted and wasn't itself searched. There: One O lies between the sites, with 1 O at 1.45 Å and 1 Si at 1.62 Å. One F lies 0.62 Å from a 2-fold site of O, with 2 Si at 1.72 Å. Those two atoms are 2.37 Å apart. Of the host's other atoms, these have drawn apart: Si–O from 1.61 to 2.31 Å.", "In r²SCAN, at some Fermi levels, the atoms of F_i are lower as another defect of charge +1, which isn't counted. There: One O lies between the sites, with 1 O at 1.52 Å and 1 Si at 1.65 Å. One F lies 0.48 Å from a 2-fold site of O, with 2 Si at 1.69 to 1.83 Å. Those two atoms are 2.38 Å apart."]}, "run_times": ["search of many r²SCAN relaxations, four at a time, in the small cell, 10 runs (72 to 73 atoms): 672 to 2,535 s each on 16 vCPUs (AMD EPYC).", "r²SCAN relaxation, in the main cell, 51 runs: 29 to 244 s each on 8 vCPUs (AMD EPYC, Intel Xeon).", "HSE06 band edges, in the primitive cell (9 atoms): 14 s on 32 vCPUs (AMD EPYC).", "r²SCAN band edges, in the primitive cell, 2 runs (9 atoms): 5 to 16 s each on 32 vCPUs (AMD EPYC).", "HSE06 relaxation, in the main cell, 27 runs: 5 to 25 s each on one H100.", "r²SCAN relaxation, in the large cell: 27 s on 32 vCPUs (AMD EPYC).", "r²SCAN relaxation, in the large cell, 3 runs: 6 to 8 s each on one H100.", "PBE0 relaxation, in the main cell, 4 runs: 5 to 7 s each on one H100.", "PBE0 band edges, in the primitive cell (9 atoms): 12 s on 32 vCPUs (AMD EPYC)."]}